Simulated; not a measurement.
{"material": "amorphous SiO₂/largely crystalline HfO₂ with an oxide layer of 50% Al and 50% Sc", "family": "dipole layers between amorphous silica and largely crystalline hafnia", "design": {"dopant": "Sc", "codopant": "Al", "share": 50}, "added_cations_1e14_per_cm2": {"Al": 3.63, "Sc": 3.63}, "method": "Learned potentials made this structure. NEP89 quenched the two films, and PET-MAD relaxed them, and then, with every mass set to 25 u, melted the middle of the stack at 5000 K, held it at 3200 K for 4.5 ps, cooled it to 1400 K in 9 ps and then to 100 K, and relaxed it. r²SCAN at 500 eV (PAW, Γ point, dipole correction) then relaxed it for up to 12 steps, towards 0.12 eV/Å. Atoms tagged 0 stayed where the potentials put them, and those tagged 2 moved as one body. The undoped stacks' and crystalline oxides' values were calculated beforehand in the DFT code, with the same PAW files. A threshold shift is the vacuum step of a blank, which is the same stack with a layer of HfO₂, less this stack's.", "check_against_measurements": "This method missed its check: for six elements, differences between mean shifts were 0.32 V off, where 0.25 was allowed and predicting no change gives 0.44. That supports a large change's direction, and not its size. The other quantities are unchecked. Measured with Al alone, in other stacks: +40 mV for each 10¹⁴/cm² (Suarez-Segovia et al., IEEE Electron Device Letters), and +0.12 V for 0.56 nm of its oxide (Zheng et al., IEEE Transactions on Electron Devices, 2022). Measured with Sc alone, in other stacks: −0.05 V for a whole film of its oxide, with fixed charge taken out (Adachi et al., ECS Transactions 11(4), 157, 2007).", "limits": "There is no silicon channel, gate metal or fixed charge, and the layer was put at the interface by hand. The potentials have no explicit long-range electrostatics. PET-MAD's energies favour large dipoles more than r²SCAN's do, so it probably exaggerates differences between layers. The slab's free faces can set its gap. The melt's height is fixed by an assumed volume for each oxide, which the added thickness mostly repeats.", "note": "This is one small glass. Its step scatters from glass to glass by 0.6 to 1.2 V, depending on the layer, so only the mean of many is a prediction. A state's shares are as the DFT code divides it among the atoms, and another division would give other shares.", "zero_of_the_shifts": "The blank only adds HfO₂ to HfO₂, which should shift nothing, yet its vacuum step lies 0.26 ± 0.05 V from that of the stack with no layer, for an unknown cause. So the zero of these shifts is unsure by about that much, and those from the blank were mostly more negative than the measured ones. This layer's mean shift is negative from the blank and positive from the stack with no layer, so the calculation doesn't show which way it moves a threshold.", "threshold_shift_of_all_cells_V": {"mean": -0.108, "standard_error": 0.071, "cells": 127, "mean_from_the_stack_with_no_layer": 0.156}, "r2SCAN": {"vacuum_step_hafnia_less_silica_eV": -1.301, "slab_gap_eV": 3.9, "highest_filled_state_shares": {"O": 0.94, "Si": 0.0, "Hf": 0.02, "Sc": 0.02, "Al": 0.02}, "lowest_empty_state_shares": {"O": 0.39, "Si": 0.0, "Hf": 0.61, "Sc": 0.0, "Al": 0.0}, "threshold_shift_V": -1.085, "largest_force_left_eV_per_angstrom": 0.081, "dopants": {"Al": {"effective_coordination_number": 4.39, "oxygen_bond_angstrom": 1.806, "share_of_its_oxygens_on_Si": 0.29, "share_of_its_oxygens_on_Hf": 0.71}, "Sc": {"effective_coordination_number": 4.78, "oxygen_bond_angstrom": 2.069, "share_of_its_oxygens_on_Si": 0.47, "share_of_its_oxygens_on_Hf": 0.53}}, "Si_O_Si_bridges": 42, "oxygens_on_one_Si": 12, "O_O_bonds": 0}, "structure_from_the_learned_potentials": {"cell_angstrom": [10.5, 10.5, 28.0], "elements": "O Si Si Si O O O Si O O O Si Si O Si O Si Si Si O Si O O Si O O O Si Si O O O O O Si O O Si O O Si O O O O Si O O Si O O O O Si O Si O O O Si Si O O Si O O O O O O O O Hf O O Hf O O O O Hf O O Hf Hf O Hf O O O Hf O Hf O O O O O Hf O Hf O O O Hf O O Hf O O Hf Hf O O Hf O O O O Hf Hf O O O O Hf O Hf O O Hf O O O Hf O O O Hf O Hf O O Hf Sc Al O O O Al Al Sc Al Sc O O O O O O O O O Sc", "tags": "11100011111001000110111001011001110001011000001100101011000001110010000121212211121221122211111221212111221211112122221122111122221211222222112111111111111111111111", "positions_angstrom": [[6.013, 5.473, 15.4], [4.656, 2.581, 11.095], [6.74, 6.976, 9.211], [1.159, 3.825, 6.137], [6.919, 7.622, 6.153], [6.469, 1.469, 6.374], [9.799, 4.555, 10.242], [8.072, 4.529, 10.384], [9.813, 2.117, 12.496], [10.191, 0.85, 10.352], [4.228, 9.738, 11.474], [8.874, 3.632, 6.463], [10.361, 4.846, 8.638], [6.785, 0.318, 17.046], [3.841, 4.795, 5.941], [1.033, 4.197, 7.724], [7.846, 0.888, 7.052], [7.248, 1.462, 10.015], [3.341, 9.227, 10.228], [4.77, 3.497, 5.542], [6.161, 6.295, 11.924], [9.829, 9.916, 12.555], [3.524, 5.432, 15.21], [8.081, 8.376, 7.037], [1.217, 0.791, 8.374], [10.453, 6.92, 12.734], [1.856, 8.238, 7.555], [4.692, 5.38, 16.335], [0.646, 10.385, 9.563], [8.982, 2.022, 6.756], [10.392, 9.069, 9.007], [7.3, 5.085, 11.73], [6.296, 7.36, 10.703], [4.601, 5.893, 11.95], [2.26, 1.358, 7.271], [3.602, 4.779, 7.54], [3.718, 9.927, 8.765], [9.411, 0.755, 11.789], [2.317, 4.683, 5.349], [7.763, 3.015, 10.018], [3.605, 0.364, 12.455], [7.567, 8.204, 8.596], [1.594, 2.268, 6.123], [10.159, 4.002, 5.511], [4.715, 6.122, 5.62], [6.066, 3.047, 6.425], [3.364, 1.667, 11.509], [5.645, 1.586, 10.235], [0.318, 7.854, 8.03], [0.245, 6.421, 8.804], [3.335, 7.614, 10.31], [8.157, 9.908, 6.496], [7.841, 0.715, 11.313], [4.162, 3.597, 8.483], [2.252, 10.438, 13.266], [6.768, 6.841, 14.852], [7.372, 3.883, 5.901], [3.384, 2.216, 8.084], [7.768, 0.681, 8.637], [3.17, 9.232, 7.388], [5.41, 7.195, 6.629], [4.18, 3.771, 10.074], [7.604, 5.64, 9.333], [3.155, 6.598, 11.628], [5.585, 6.609, 8.144], [2.811, 0.039, 6.495], [1.796, 9.731, 10.564], [9.612, 7.793, 6.91], [8.996, 4.578, 7.785], [4.389, 8.449, 6.697], [5.712, 3.369, 7.997], [9.54, 10.302, 16.662], [4.374, 0.239, 22.222], [0.877, 1.673, 15.183], [5.846, 0.24, 20.838], [3.127, 0.361, 18.496], [3.082, 8.997, 22.595], [8.367, 7.239, 20.643], [9.552, 4.413, 16.699], [4.408, 9.158, 18.374], [2.721, 0.691, 15.172], [8.37, 3.74, 20.644], [7.237, 8.85, 18.892], [4.374, 3.74, 22.225], [6.958, 5.493, 21.129], [1.877, 3.886, 16.882], [3.045, 3.556, 18.529], [5.842, 7.241, 20.835], [0.275, 1.99, 22.646], [0.275, 8.991, 22.648], [5.909, 2.175, 17.299], [7.336, 5.589, 18.991], [8.652, 3.814, 18.53], [6.232, 2.711, 15.186], [9.744, 9.001, 18.809], [3.121, 0.241, 20.637], [5.522, 8.989, 22.651], [1.929, 9.038, 18.997], [9.626, 3.74, 22.226], [4.599, 6.696, 17.274], [1.708, 5.494, 21.124], [1.892, 1.968, 19.003], [1.906, 7.335, 17.104], [7.197, 1.95, 19.01], [1.712, 1.992, 21.122], [0.59, 7.243, 20.833], [3.388, 2.666, 14.874], [6.962, 1.99, 21.131], [0.802, 8.444, 14.897], [9.924, 5.503, 18.948], [5.325, 9.393, 16.608], [8.532, 7.195, 18.618], [5.846, 3.741, 20.838], [6.573, 8.152, 15.711], [1.71, 8.992, 21.121], [0.595, 0.242, 20.832], [0.273, 5.492, 22.648], [5.52, 5.491, 22.651], [9.815, 7.215, 16.921], [0.664, 5.535, 17.327], [9.624, 7.241, 22.225], [8.372, 0.234, 20.645], [2.25, 5.502, 18.932], [2.033, 5.514, 11.312], [4.42, 2.017, 18.738], [8.356, 0.12, 18.427], [3.119, 3.742, 20.641], [9.629, 0.238, 22.224], [8.333, 5.493, 22.599], [8.335, 1.992, 22.6], [8.005, 4.018, 15.281], [3.079, 5.496, 22.594], [7.238, 3.695, 17.168], [8.999, 2.285, 15.153], [6.96, 8.991, 21.128], [3.115, 7.25, 20.639], [0.594, 3.743, 20.833], [3.083, 1.993, 22.594], [4.371, 7.242, 22.223], [5.523, 1.99, 22.651], [0.474, 8.959, 17.229], [1.833, 0.033, 16.931], [8.333, 8.99, 22.601], [3.245, 7.447, 18.579], [0.388, 5.003, 12.225], [10.02, 1.471, 16.336], [9.553, 1.96, 18.002], [9.448, 4.437, 13.809], [1.108, 5.711, 15.26], [4.969, 2.446, 14.036], [10.368, 2.78, 13.984], [10.034, 6.679, 14.644], [2.248, 4.113, 15.049], [2.602, 7.388, 14.99], [2.697, 7.518, 12.926], [8.194, 6.191, 15.092], [1.345, 3.752, 13.555], [4.618, 4.051, 17.256], [6.468, 7.074, 13.297], [3.713, 9.043, 15.438], [4.562, 0.721, 13.725], [4.292, 0.765, 16.62], [5.283, 3.124, 12.464], [0.862, 8.792, 12.855]]}, "structure_after_r2SCAN": {"cell_angstrom": [10.5, 10.5, 28.0], "elements": "O Si Si Si O O O Si O O O Si Si O Si O Si Si Si O Si O O Si O O O Si Si O O O O O Si O O Si O O Si O O O O Si O O Si O O O O Si O Si O O O Si Si O O Si O O O O O O O O Hf O O Hf O O O O Hf O O Hf Hf O Hf O O O Hf O Hf O O O O O Hf O Hf O O O Hf O O Hf O O Hf Hf O O Hf O O O O Hf Hf O O O O Hf O Hf O O Hf O O O Hf O O O Hf O Hf O O Hf Sc Al O O O Al Al Sc Al Sc O O O O O O O O O Sc", "tags": "11100011111001000110111001011001110001011000001100101011000001110010000121212211121221122211111221212111221211112122221122111122221211222222112111111111111111111111", "positions_angstrom": [[6.178, 5.542, 15.412], [4.713, 2.604, 11.093], [6.748, 6.97, 9.206], [1.159, 3.825, 6.137], [6.919, 7.622, 6.153], [6.469, 1.469, 6.374], [9.824, 4.563, 10.238], [8.104, 4.537, 10.394], [9.911, 2.098, 12.536], [10.23, 0.857, 10.362], [4.277, 9.762, 11.46], [8.874, 3.632, 6.463], [10.361, 4.846, 8.638], [6.966, 0.381, 17.066], [3.841, 4.795, 5.941], [1.033, 4.197, 7.724], [7.846, 0.888, 7.052], [7.292, 1.467, 10.026], [3.378, 9.234, 10.23], [4.77, 3.497, 5.542], [6.234, 6.326, 11.934], [9.903, 9.908, 12.54], [3.687, 5.492, 15.2], [8.081, 8.376, 7.037], [1.217, 0.791, 8.374], [10.592, 6.95, 12.75], [1.856, 8.238, 7.555], [4.847, 5.45, 16.33], [0.663, 10.377, 9.565], [8.982, 2.022, 6.756], [10.392, 9.069, 9.007], [7.378, 5.122, 11.753], [6.341, 7.377, 10.702], [4.68, 5.902, 11.962], [2.26, 1.358, 7.271], [3.602, 4.779, 7.54], [3.718, 9.927, 8.765], [9.47, 0.76, 11.806], [2.317, 4.683, 5.349], [7.803, 3.022, 10.03], [3.706, 0.394, 12.461], [7.567, 8.204, 8.596], [1.594, 2.268, 6.123], [10.159, 4.002, 5.511], [4.715, 6.122, 5.62], [6.066, 3.047, 6.425], [3.425, 1.696, 11.53], [5.689, 1.593, 10.239], [0.318, 7.854, 8.03], [0.245, 6.421, 8.804], [3.409, 7.624, 10.307], [8.157, 9.908, 6.496], [7.898, 0.741, 11.332], [4.162, 3.597, 8.483], [2.372, 10.462, 13.293], [6.922, 6.906, 14.838], [7.372, 3.883, 5.901], [3.384, 2.216, 8.084], [7.768, 0.681, 8.637], [3.17, 9.232, 7.388], [5.41, 7.195, 6.629], [4.203, 3.778, 10.073], [7.594, 5.622, 9.337], [3.241, 6.617, 11.628], [5.585, 6.609, 8.144], [2.811, 0.039, 6.495], [1.821, 9.716, 10.563], [9.612, 7.793, 6.91], [8.996, 4.578, 7.785], [4.389, 8.449, 6.697], [5.712, 3.369, 7.997], [9.725, 10.378, 16.689], [4.602, 0.315, 22.241], [1.035, 1.723, 15.191], [6.074, 0.316, 20.856], [3.323, 0.433, 18.506], [3.31, 9.073, 22.614], [8.594, 7.314, 20.662], [9.714, 4.51, 16.711], [4.595, 9.226, 18.355], [2.878, 0.748, 15.181], [8.598, 3.815, 20.663], [7.44, 8.924, 18.922], [4.602, 3.816, 22.244], [7.186, 5.568, 21.148], [2.058, 3.952, 16.893], [3.235, 3.63, 18.541], [6.069, 7.317, 20.854], [0.503, 2.065, 22.664], [0.503, 9.067, 22.667], [6.092, 2.24, 17.299], [7.533, 5.671, 19.006], [8.831, 3.89, 18.534], [6.384, 2.773, 15.175], [9.95, 9.071, 18.832], [3.349, 0.316, 20.656], [5.75, 9.064, 22.67], [2.133, 9.107, 19.013], [9.854, 3.815, 22.245], [4.757, 6.776, 17.255], [1.936, 5.57, 21.142], [2.1, 2.039, 19.017], [2.09, 7.404, 17.11], [7.398, 2.023, 19.02], [1.939, 2.068, 21.141], [0.818, 7.319, 20.852], [3.542, 2.726, 14.873], [7.189, 2.066, 21.15], [0.96, 8.498, 14.895], [10.126, 5.58, 18.967], [5.495, 9.471, 16.593], [8.732, 7.27, 18.639], [6.074, 3.817, 20.857], [6.742, 8.214, 15.705], [1.938, 9.068, 21.14], [0.823, 0.317, 20.851], [0.501, 5.567, 22.667], [5.748, 5.567, 22.67], [9.996, 7.286, 16.932], [0.851, 5.605, 17.344], [9.852, 7.316, 22.244], [8.6, 0.31, 20.664], [2.447, 5.581, 18.948], [2.124, 5.532, 11.306], [4.614, 2.088, 18.738], [8.542, 0.195, 18.443], [3.347, 3.818, 20.66], [9.857, 0.314, 22.243], [8.56, 5.568, 22.618], [8.563, 2.068, 22.619], [8.166, 4.083, 15.292], [3.307, 5.572, 22.613], [7.404, 3.768, 17.181], [9.162, 2.355, 15.207], [7.188, 9.066, 21.147], [3.342, 7.325, 20.658], [0.822, 3.818, 20.852], [3.31, 2.069, 22.613], [4.599, 7.318, 22.242], [5.751, 2.066, 22.67], [0.657, 9.028, 17.246], [2.015, 0.1, 16.949], [8.56, 9.065, 22.62], [3.43, 7.52, 18.588], [0.485, 5.026, 12.237], [10.205, 1.544, 16.366], [9.748, 2.042, 18.019], [9.58, 4.45, 13.797], [1.276, 5.765, 15.267], [5.112, 2.497, 14.029], [10.504, 2.808, 13.991], [10.209, 6.758, 14.671], [2.4, 4.174, 15.049], [2.762, 7.454, 14.995], [2.811, 7.552, 12.916], [8.352, 6.253, 15.035], [1.478, 3.793, 13.569], [4.79, 4.128, 17.257], [6.552, 7.127, 13.296], [3.87, 9.109, 15.442], [4.691, 0.768, 13.711], [4.467, 0.834, 16.617], [5.377, 3.154, 12.441], [0.972, 8.826, 12.838]]}, "run_times": ["melt and quench of 2 cells with the learned potential PET-MAD, 64 runs (164 atoms): 2,060 to 5,225 s each on 4 vCPUs (AMD EPYC, Intel Xeon).", "r²SCAN relaxation, 128 runs (164 atoms): 98 to 963 s each on 16 vCPUs (AMD EPYC, Intel Xeon).", "HSE06 single point, 4 runs (164 atoms): 377 to 1,376 s each on 16 vCPUs (AMD EPYC, Intel Xeon)."]}